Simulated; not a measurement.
{"formula": "Sm4GaSbS9", "space_group": "Aea2", "property": "relaxed structure and ground state", "method": {"name": "r²SCAN+D3", "program": "our DFT code", "in_general": "The crystal is relaxed with density functional theory in our DFT code, a plane-wave PAW code, using r²SCAN+D3, with spin. That is r²SCAN, a meta-GGA functional, with the D3(BJ) correction for dispersion forces. DFT starts from a learned potential's guess (PET-MAD or PET-OMat) where that lies near the starting structure, and from the starting structure too where the guess goes far. A few collinear magnetic orders are tried wherever a moment survives, and the relaxation keeps the starting symmetry unless such an order lowers it. All this is at 0 K, for perfectly ordered crystals, without zero-point energy, spin–orbit coupling or a Hubbard U. D3 adds an attraction between pairs of atoms, whose strength goes by their elements and their numbers of neighbours. It is used with Becke–Johnson damping and without its three-body term. D4 has one, but its pair terms differ too, since they depend on charges and have other fitted numbers. In the binding between layers, chains or molecules, that difference outweighed the triples in about half of 38 crystals that we compared. For some elements the pairs' strength can change abruptly with the number of neighbours, which put steps of up to 75 meV per atom in the energies of their measured crystals as we scaled the cells. Such steps turned up with Cr, Mn, Fe, Co, Ni, Ge, Mo, Tc, Ru, Pd, In, Sn, W, Re, Tl and Pb, though seldom with some of them.", "caveats": ["Sm's empty 4f level may really lie below the conduction band, and narrow the gap.", "Holding 4f in the core leaves false steps in formation energy. Beyond La's own error against measurement, our sesquioxides in plain r²SCAN are bound too weakly by 0.4 eV for each Pr, 0.25 for Nd and 0.1 for Sm, and too strongly by up to 0.1 for Tb to Er and 0.2 for Tm.", "The steps are smaller in alloys. The energy above competing phases mostly cancels these steps. A frozen 4f shell overstates the lanthanides' contraction. In our r²SCAN tests against measured cells, insulators' volumes were typically 2% too large with Pr or Nd and 1 to 2% too small with Dy to Tm, against 0.5% too large with Y, La or Lu.", "Our PAW files hold the 4f electrons of Sm in the core, as those of a trivalent ion, so its 4f moments and levels are left out unless a method treats that shell by name."]}, "notes": ["Sm is calculated as trivalent, with its 4f electrons held in the core, so their moment and levels are left out. Its PAW file is pslibrary's, regenerated by Quantum ESPRESSO 7.5's atomic code with an added f projector that was set by agreement with VASP.", "Holding 4f in the core leaves false steps in formation energy. Beyond La's own error against measurement, our sesquioxides in plain r²SCAN are bound too weakly by 0.4 eV for each Pr, 0.25 for Nd and 0.1 for Sm, and too strongly by up to 0.1 for Tb to Er and 0.2 for Tm. Gd's and Lu's, with 4f in the valence, are 0.15 and 0.2 too weak on that scale. The steps are smaller in alloys. The energy above competing phases mostly cancels these steps. A frozen 4f shell overstates the lanthanides' contraction. In our r²SCAN tests against measured cells, insulators' volumes were typically 2% too large with Pr or Nd and 1 to 2% too small with Dy to Tm, against 0.5% too large with Y, La or Lu. Sm's empty 4f level may really lie below the conduction band, and narrow the gap."], "structure": {"cell": {"a": 13.632, "b": 13.993, "c": 14.211}, "sites": [["Sm", "8b", 0.101, 0.1728, 0], ["Sm", "8b", 0.1037, 0.1104, 0.4485], ["Sm", "8b", 0.1822, 0.1665, 0.7174], ["Sm", "8b", 0.1849, 0.391, 0.49], ["Ga", "8b", 0.0921, 0.3958, 0.2268], ["Sb", "8b", 0.1136, 0.4215, 0.7612], ["S", "4a", 0, 0, 0.0071], ["S", "4a", 0, 0, 0.6364], ["S", "8b", 0.0065, 0.1932, 0.8211], ["S", "8b", 0.0678, 0.2526, 0.5755], ["S", "8b", 0.0802, 0.0933, 0.2505], ["S", "8b", 0.1004, 0.4089, 0.9332], ["S", "8b", 0.1892, 0.3032, 0.1323], ["S", "8b", 0.1986, 0.4875, 0.3134], ["S", "8b", 0.2449, 0.2338, 0.3842], ["S", "8b", 0.2482, 0.0575, 0.0701]], "relaxed_in": "r²SCAN+D3", "starting_structure": "a measured one from the Crystallography Open Database", "before_relaxation": {"space_group": "Aea2", "cell": {"a": 13.64, "b": 13.983, "c": 14.166}, "sites": [["Sm", "8b", 0.101, 0.1722, 0], ["Sm", "8b", 0.1038, 0.1119, 0.4441], ["Sm", "8b", 0.1811, 0.1655, 0.7157], ["Sm", "8b", 0.1855, 0.391, 0.4881], ["Ga", "8b", 0.0925, 0.395, 0.2263], ["Sb", "8b", 0.1131, 0.421, 0.7585], ["S", "4a", 0, 0, 0.0058], ["S", "4a", 0, 0, 0.6374], ["S", "8b", 0.0054, 0.195, 0.8206], ["S", "8b", 0.068, 0.2527, 0.5737], ["S", "8b", 0.0819, 0.0933, 0.2454], ["S", "8b", 0.0998, 0.4109, 0.9306], ["S", "8b", 0.1901, 0.3033, 0.1315], ["S", "8b", 0.1982, 0.4878, 0.3125], ["S", "8b", 0.2464, 0.2344, 0.3826], ["S", "8b", 0.2498, 0.0571, 0.0682]]}}, "values": {"volume_Å3_per_atom": 22.59, "density_g_per_cm3": 5.3, "band_gap_eV": 2.56, "least_direct_gap_eV": 2.59, "magnetic_order_without_4f_moments": "none"}, "measured": ["Measured at an unlisted temperature: a = 13.640 Å, b = 13.983 Å and c = 14.166 Å (Chen et al., Journal of the American Chemical Society, 2011; COD 4105840). The relaxed volume is 0.3% larger. In the measured cell, the relaxed fractional coordinates put every atom within 0.06 Å of its measured place."], "notes_on_the_results": {"notes": ["Relaxed Sm₄GaSbS₉: space group Aea2, 60 atoms in the primitive cell, 22.59 Å³ per atom, 5.30 g/cm³", "Neighbours: Sm1 has 7 S (6 at 2.74 to 2.88 and 1 at 3.44 Å) [1 more S at 3.74 Å]. Sm2 and Sm3 have 8 S (6 at 2.73 to 2.86 and 2 at 3.39 to 3.62 Å) [more S from 3.73 Å]. Sm4 has 8 S (7 at 2.73 to 3.05 and 1 at 3.74 Å). Ga has 4 S at 2.27 to 2.31 Å [GaS₄ tetrahedron, angles 105 to 112°]. Sb has 4 S at 2.45 to 2.82 Å [SbS₄, all to one side, with angles of 80 to 161°]. S1 has 4 Sm (2 at 2.78 and 2 at 2.96 Å). S2 has 2 Ga at 2.31 Å (113° apart) and 4 Sm (2 at 3.39 and 2 at 3.59 Å). S3 has 1 Ga at 2.27 Å and 4 Sm (2 at 2.84 to 2.86 and 2 at 3.62 to 3.74 Å). S4, S9 and S10 have 4 Sm at 2.73 to 2.82 Å. S5 has 2 Sb at 2.45 and 2.66 Å and 2 Sm at 2.84 and 3.43 Å. S6 has 1 Sb at 2.46 Å and 4 Sm (3 at 2.80 to 3.05 and 1 at 3.44 Å). S7 has 1 Ga at 2.29 Å and 3 Sm (1 at 2.86, 1 at 2.88 and 1 at 2.92 Å). S8 has 1 Ga at 2.30 Å, 1 Sb at 2.82 Å and 2 Sm at 2.86 Å. The shortest Sm–Sb distance is 3.74 Å, Sb–Sb 3.80 Å, Sm–Ga 3.84 Å and Ga–Ga 3.85 Å.", "Formation energy: −1.844 eV per atom, from rhombohedral Sm (space group R-3m), α-Ga (space group Cmce), rhombohedral Sb (space group R-3m) and orthorhombic S₈ (space group Fddd).", "Magnetism: no moments survive from a start with parallel spins. Sm's 4f moment is left out, since its 4f electrons are held in the core.", "Band gap (r²SCAN+D3): 2.56 eV, indirect, from a point near k = (0.33, 0, 0.02) to the zone-boundary point k = (0, 0, 1). The least direct gap is 2.59 eV, at a point near k = (0.28, 0, 0.02). Here k is in the reciprocal axes of the conventional cell."]}, "run_times": {"this_calculation": ["The learned potential PET-OMat, first guess at the structure, which DFT may not use (60 atoms): 10 s on 4 vCPUs (AMD EPYC).", "Our DFT code, r²SCAN+D3 single point, 2 runs (60 atoms): 34 s (8 k-points, spin-polarised) and 67 s (32 k-points) on 16 vCPUs.", "Our DFT code, r²SCAN+D3 relaxation (60 atoms, 8 k-points, 6 steps): 52 s on 16 vCPUs (Intel Xeon).", "Our DFT code, r²SCAN+D3 single point with band energies, 4 runs (60 atoms, 8 k-points): from 54 s (bands at 15 k-points) to 79 s (bands at 39 k-points) on 16 vCPUs, summing to 4.7 min.", "s-dftd3, D3 dispersion energies at several volumes (60 atoms): 2 s on 4 vCPUs (AMD EPYC).", "Together these used 1.9 vCPU-hours."]}}